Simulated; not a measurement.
{"property": "core-level binding energies and their shifts (XPS)", "surface": "bare RuAl(110)", "species": "SiH3(NSi2H6) (trisilylamine), after a reaction on the surface. It is split into H4NSi3 (bonded to the surface's Al and Ru) and 5 × H (bonded to the surface's Ru). Within the adsorbate 5 Si–H bonds opened.", "structure_from": "r²SCAN+rVV10 in our DFT code relaxed it, after a search with a learned potential. That search was for the whole adsorbate and met this product on the way, so other products may lie lower, and the barrier to it wasn't calculated. In that functional it lies at -7.21 eV from the clean slab and the free adsorbate.", "series": ["Core levels of the products of the adsorption of the monoaminosilanes on bare RuAl(110), changing the amino group", "Core levels of the products of the adsorption of SiH3(NSi2H6) on bare silicides and aluminides, changing the compound"], "slab": "The slab was cut from the bulk crystal, with 4 atomic layers. The lowest 2 are held at the bulk's places. Here its cell has 32 Ru, 32 Al, 3 Si, 9 H and N in all, on 1.00 nm², which makes 1.00 of the added species per nm².", "definition": "A binding energy is the energy that takes one electron out of that atom's core shell, with the other electrons relaxed and the nuclei held, as in the main line of an X-ray photoelectron spectrum (XPS). It counts from the Fermi level. For a shift from a gas, the clean face's work function is added. A shift is this line less the other, so that a positive one is a higher binding energy. Its initial-state part is the change in the depth of the shell's Kohn–Sham level without a hole, and its final-state part is the rest, which is negative where the hole is better screened. Satellites, multiplets and vibrations are left out.", "method": "Plane-wave PAW DFT in VASP 6.6.1, in r²SCAN, RPBE and PBEsol, all on that one structure, with a cutoff of 450 eV, real-space projectors, Gaussian smearing of 0.15 eV, a Γ-centred 3×3 mesh, and the Coulomb kernel cut off across the vacuum. The PAW files are Ru, Al_GW, Si_GW, H and N_GW. Each energy is the difference of two self-consistent total energies, with and without the hole (ΔSCF). The hole is spherical and has no spin, and the rest of the core is frozen. The runs have no spin. The electron goes to the Fermi level. Our own classical correction, for a charge and its mirror image with the calculated dipole, takes out the repulsion of the hole's periodic images. Charges are Bader's, from critic2, and count the hole's own. They're only a rough guide to a shift, since a hole makes its atom's basin swell, and the border between two atoms of one element moves easily. So a species' gain of Bader electrons overstates what the hole draws from the slab, most of all where its atom is bonded to the surface. A bond here is a distance within about 0.4 Å of the sum of two covalent radii. For H that is 0.3 Å, so a line's fragment may be named without an H that bridges to the surface.", "scale": "The calculation gives only differences, so each functional is made to match one measured line of each element, which no shift depends on: Si 2p3/2 at 107.1 eV in SiH4 gas (our estimate from the 107.3 eV that Ozaki et al., 2016 give for Si 2p, which we take for the doublet's centre); N 1s at 405.52 eV in NH3 gas (as given by Jana and Herbert, 2023); Ru 3d5/2 at 280 eV from the Fermi level in ruthenium (as given by the X-Ray Data Booklet); Al 2p3/2 at 72.7 eV from the Fermi level in aluminium (as given by Preobrajenski et al., 2021).", "known_errors": "Our lab check was on faces of metals, clean and with atoms or small molecules. r²SCAN missed 19 measured shifts of the substrate's own top atoms by 0.07 eV on average, or 20% of their mean size (RPBE by 0.06 eV and PBEsol by 0.06 eV), and by 0.1 at most, and had the right sign in 15 of the 15 of 0.2 eV or more. It missed 34 binding energies by 0.20 eV on average, or 0.05% (RPBE by 0.26 eV and PBEsol by 0.27 eV), and by 0.7 at most. In a change of those from one species or surface to another it missed by 0.29 eV, or 23% of the changes' mean size. That met our own marks. It had no case like this one, with such a species on this sort of substrate, so these values' errors may be larger. The scale of Ru and Al is set in a metallic crystal, and carries over to other materials less well. On such scales r²SCAN's binding energies of gases were off from measurements by -0.1 to +0.1 eV for Sn, -1.2 to -0.3 eV for Ti, -1.1 to -0.3 eV for Cr, +0.3 to +0.4 eV for Fe and +0.2 to +0.9 eV for Co (at most 0.3%), and no other element was tested. A distance between such a line and another element's has that error too, and shifts between like compounds should be surer. On the molecules by which we chose the PAW files, r²SCAN's shifts differed on average from those of all-electron PySCF, whose whole core relaxes, by 0.18 eV for Si (7%; 6 molecules; 0.11 eV in the final-state part alone), 0.04 eV for N (1%; 8 molecules; 0.02 eV in the final-state part alone), 0.34 eV for Ru (5%; 3 molecules; 0.07 eV in the final-state part alone) and 0.15 eV for Al (6%; 6 molecules; 0.09 eV in the final-state part alone). In tests on Al, Cu or Ru, a line moved by 0.02 eV on average and 0.07 at most with the holes twice as far apart, at the same coverage (6 holes, in PBEsol); by 0.01 eV on average and 0.02 at most with a finer k-mesh (6 holes, in PBEsol); by 0.04 eV on average and 0.14 at most with a cutoff of 600 eV and exact projectors (6 holes, in r²SCAN). At the top of a tall species the holes' distance moved one by 0.11 eV. No thicker slab of a metal was tested. No shift of a surface species from a free molecule was checked against measurements, and such a one also has the error of the face's vacuum level. The lines are for this coverage, and include the field of the species in the other cells. In three PBEsol tests outside metals, a quarter of the coverage moved a line by 0.14 to 0.37 eV, or 14 to 27% of the species' change to the vacuum level. A line also depends on its structure: bonds 0.02 Å shorter moved one molecule's Hf 4f by 0.22 eV.", "not_calculated": "The lines of 3 further sorts of atom in or beside the species.", "substrate": {"about": "Its own lines are of a hole in a supercell of 128 atoms of the bulk crystal, at the slab's calculated lattice. The scales' crystals have lattices of their own, so even a pure metal's line can differ a little from the one that sets its scale.", "binding_energy_eV": {"Ru 3d5/2": {"r²SCAN": 278.67, "RPBE": 278.71, "PBEsol": 278.68}, "Al 2p3/2": {"r²SCAN": 71.62, "RPBE": 71.71, "PBEsol": 71.67}}, "clean_face's_work_function_eV": {"r²SCAN": 4.75, "RPBE": 4.58, "PBEsol": 4.8}, "work_function_with_the_species_in_r²SCAN_eV": 5.09}, "lines": [{"line": "Si 2p3/2", "atom": "Si1", "which_is": "Si in H4NSi3, bonded to H and N, and to 2 Ru and 2 Al of the surface", "atoms_like_it_with_itself": 1, "bond_lengths_ang": {"H": [1.49], "N": [1.77], "surface Ru": [2.48, 2.66], "surface Al": [2.53, 2.55]}, "height_over_the_clean_face's_outermost_heavy_atom_ang": 1.8, "binding_energy_eV": {"r²SCAN": 99.44, "RPBE": 99.5, "PBEsol": 99.57}, "shifts": [{"from": "free SiH3(NSi2H6)'s Si bonded to 3 H and N", "eV": {"r²SCAN": -2.98, "RPBE": -3.0, "PBEsol": -2.74}, "initial-state_part_in_r²SCAN_eV": 0.38, "final-state_part_in_r²SCAN_eV": -3.36}], "in_r²SCAN": {"bader_charge_without_and_with_the_hole_e": [1.34, 0.59], "species'_gain_of_bader_electrons_with_the_hole": 1.33, "correction_for_the_hole's_images_already_included_eV": 0.0}}, {"line": "N 1s", "atom": "N2", "which_is": "N in H4NSi3, bonded to 3 Si", "atoms_like_it_with_itself": 1, "bond_lengths_ang": {"Si": [1.77, 1.77, 1.77]}, "height_over_the_clean_face's_outermost_heavy_atom_ang": 2.4, "binding_energy_eV": {"r²SCAN": 396.25, "RPBE": 396.33, "PBEsol": 396.51}, "shifts": [{"from": "free SiH3(NSi2H6)'s N bonded to 3 Si", "eV": {"r²SCAN": -2.88, "RPBE": -2.89, "PBEsol": -2.7}, "initial-state_part_in_r²SCAN_eV": 0.14, "final-state_part_in_r²SCAN_eV": -3.02}], "in_r²SCAN": {"bader_charge_without_and_with_the_hole_e": [-2.35, -1.81], "species'_gain_of_bader_electrons_with_the_hole": 1.01, "correction_for_the_hole's_images_already_included_eV": -0.01}}, {"line": "Si 2p3/2", "atom": "Si3", "which_is": "Si in H4NSi3, bonded to H and N, and to 2 Ru and Al of the surface", "atoms_like_it_with_itself": 1, "bond_lengths_ang": {"H": [1.49], "N": [1.77], "surface Ru": [2.35, 2.43], "surface Al": [2.68]}, "height_over_the_clean_face's_outermost_heavy_atom_ang": 1.9, "binding_energy_eV": {"r²SCAN": 99.3, "RPBE": 99.37, "PBEsol": 99.42}, "shifts": [{"from": "free SiH3(NSi2H6)'s Si bonded to 3 H and N", "eV": {"r²SCAN": -3.11, "RPBE": -3.14, "PBEsol": -2.89}, "initial-state_part_in_r²SCAN_eV": 0.21, "final-state_part_in_r²SCAN_eV": -3.32}], "in_r²SCAN": {"bader_charge_without_and_with_the_hole_e": [1.76, 0.82], "species'_gain_of_bader_electrons_with_the_hole": 1.54, "correction_for_the_hole's_images_already_included_eV": 0.0}}, {"line": "Si 2p3/2", "atom": "Si4", "which_is": "Si in H4NSi3, bonded to 2 H and N, and to Ru of the surface", "atoms_like_it_with_itself": 1, "bond_lengths_ang": {"H": [1.49, 1.49], "N": [1.77], "surface Ru": [2.42]}, "height_over_the_clean_face's_outermost_heavy_atom_ang": 2.3, "binding_energy_eV": {"r²SCAN": 99.32, "RPBE": 99.4, "PBEsol": 99.41}, "shifts": [{"from": "free SiH3(NSi2H6)'s Si bonded to 3 H and N", "eV": {"r²SCAN": -3.09, "RPBE": -3.11, "PBEsol": -2.9}, "initial-state_part_in_r²SCAN_eV": -0.18, "final-state_part_in_r²SCAN_eV": -2.91}], "in_r²SCAN": {"bader_charge_without_and_with_the_hole_e": [2.19, 1.42], "species'_gain_of_bader_electrons_with_the_hole": 1.16, "correction_for_the_hole's_images_already_included_eV": -0.02}}, {"line": "Ru 3d5/2", "atom": "Ru5", "which_is": "surface Ru bonded to H, 6 Al and 4 Ru, and to 2 Si of the species", "atoms_like_it_with_itself": 1, "bond_lengths_ang": {"H": [1.78], "Al": [2.55, 2.61, 2.64, 2.66, 2.72, 2.75], "Ru": [2.95, 3.03, 3.17, 3.18], "species Si": [2.43, 2.66]}, "height_over_the_clean_face's_outermost_heavy_atom_ang": 0.2, "binding_energy_eV": {"r²SCAN": 279.22, "RPBE": 279.23, "PBEsol": 279.17}, "shifts": [{"from": "the substrate's own line", "eV": {"r²SCAN": 0.55, "RPBE": 0.52, "PBEsol": 0.48}, "initial-state_part_in_r²SCAN_eV": 0.44, "final-state_part_in_r²SCAN_eV": 0.11}], "in_r²SCAN": {"bader_charge_without_and_with_the_hole_e": [-1.56, -1.48], "correction_for_the_hole's_images_already_included_eV": 0.0}}, {"line": "Al 2p3/2", "atom": "Al6", "which_is": "surface Al bonded to 6 Ru and 3 Al, and to 2 Si of the species", "atoms_like_it_with_itself": 1, "bond_lengths_ang": {"Ru": [2.47, 2.51, 2.59, 2.59, 2.63, 2.66], "Al": [2.83, 2.92, 2.93], "species Si": [2.55, 2.68]}, "height_over_the_clean_face's_outermost_heavy_atom_ang": 0.0, "binding_energy_eV": {"r²SCAN": 72.2, "RPBE": 72.25, "PBEsol": 72.21}, "shifts": [{"from": "the substrate's own line", "eV": {"r²SCAN": 0.58, "RPBE": 0.55, "PBEsol": 0.54}, "initial-state_part_in_r²SCAN_eV": 0.59, "final-state_part_in_r²SCAN_eV": -0.01}], "in_r²SCAN": {"bader_charge_without_and_with_the_hole_e": [2.01, 0.59], "correction_for_the_hole's_images_already_included_eV": 0.0}}, {"line": "Ru 3d5/2", "atom": "Ru7", "which_is": "surface Ru bonded to 2 H, 6 Al and 4 Ru", "atoms_like_it_with_itself": 3, "bond_lengths_ang": {"H": [1.83, 1.84], "Al": [2.56, 2.58, 2.58, 2.59, 2.62, 2.65], "Ru": [2.84, 3.0, 3.01, 3.06]}, "height_over_the_clean_face's_outermost_heavy_atom_ang": 0.1, "binding_energy_eV": {"r²SCAN": 278.71, "RPBE": 278.75, "PBEsol": 278.72}, "shifts": [{"from": "the substrate's own line", "eV": {"r²SCAN": 0.05, "RPBE": 0.05, "PBEsol": 0.03}, "initial-state_part_in_r²SCAN_eV": 0.12, "final-state_part_in_r²SCAN_eV": -0.07}], "in_r²SCAN": {"bader_charge_without_and_with_the_hole_e": [-1.43, -1.34], "correction_for_the_hole's_images_already_included_eV": 0.0}}, {"line": "Ru 3d5/2", "atom": "Ru8", "which_is": "surface Ru bonded to H, 6 Al and 4 Ru, and to Si of the species", "atoms_like_it_with_itself": 2, "bond_lengths_ang": {"H": [1.78], "Al": [2.51, 2.54, 2.56, 2.58, 2.62, 2.66], "Ru": [2.96, 3.03, 3.07, 3.11], "species Si": [2.42]}, "height_over_the_clean_face's_outermost_heavy_atom_ang": 0.1, "binding_energy_eV": {"r²SCAN": 278.91, "RPBE": 278.94, "PBEsol": 278.88}, "shifts": [{"from": "the substrate's own line", "eV": {"r²SCAN": 0.25, "RPBE": 0.23, "PBEsol": 0.2}, "initial-state_part_in_r²SCAN_eV": 0.14, "final-state_part_in_r²SCAN_eV": 0.11}], "in_r²SCAN": {"bader_charge_without_and_with_the_hole_e": [-1.96, -1.84], "range_of_the_like_atoms'_initial-state_shifts_from_this_one_eV": [0.0, 0.11], "correction_for_the_hole's_images_already_included_eV": 0.0}}], "agreement_of_the_functionals": {"shifts_whose_sign_they_agree_on": 7, "shifts_whose_sign_they_disagree_on": 0, "other_shifts_within_0.1_eV_of_zero_in_one_or_more": 1, "their_mean_span": "0.13 eV, or 8% of the shifts' mean size"}, "clean_face's_top_atoms'_binding_energies_in_r²SCAN_eV": ["Ru bonded to 6 Al and 4 Ru, 0.0 Å deep: 278.53", "Al bonded to 6 Ru and 4 Al, 0.0 Å deep: 71.71", "Al bonded to 8 Ru and 6 Al, 2.1 Å deep: 71.68", "Ru bonded to 8 Al and 6 Ru, 2.1 Å deep: 278.81"], "structure": {"about": "In Å, with z along the outward normal. The atoms with lines are numbered, and the rest of the species and the slab's nearest atoms follow.", "cell_ang": [[11.907, 0.0, 0.0], [-5.954, 8.42, 0.0], [0.0, 0.0, 20.0]], "atoms": ["Si1 0.00 0.00 0.00", "N2 -1.66 0.29 0.52", "Si3 -1.77 1.99 0.04", "Si4 -2.79 -1.08 0.48", "Ru5 0.00 2.11 -1.63", "Al6 -1.74 0.11 -1.87", "Ru7 2.99 -1.98 -1.77", "Ru8 -3.11 -1.99 -1.73", "H -1.80 2.83 1.28", "H 0.93 0.01 1.16", "H -2.21 -2.10 1.40", "H -4.02 -0.55 1.15", "H 1.40 2.73 -0.71", "H -4.56 -2.48 -0.81", "H 4.42 -2.51 -0.76", "H 1.46 -2.34 -0.80", "Ru -3.16 2.28 -1.82", "Ru -3.07 0.14 -3.95", "Ru -0.01 -1.82 -1.69", "Al 1.57 0.14 -1.98", "Al -4.56 0.10 -1.84", "Al -1.52 -3.99 -1.84", "Al 4.40 -1.99 -3.93", "Al 1.40 -4.01 -1.84", "Al -4.57 -4.11 -1.87", "Al 4.42 0.17 -1.86", "Al -4.55 -1.99 -3.93", "Al 4.42 -4.18 -1.85", "Ru -0.09 0.13 -3.92", "Al 1.42 -1.97 -3.91", "Al -1.56 -1.98 -3.90", "Al 1.43 2.23 -3.93", "Al -1.55 2.23 -3.89", "Ru 5.83 -1.99 -1.77", "Ru 2.94 2.26 -1.75", "Ru 2.91 -4.08 -3.93"]}, "run_times": ["the ground state of a slab in VASP, in PBEsol and then RPBE and then r²SCAN (77 atoms): 1,056 s on 16 vCPUs (AMD EPYC).", "a core hole of a slab in VASP, in PBEsol and then RPBE and then r²SCAN, 8 runs (77 atoms): 658 to 1,239 s each on 16 vCPUs (AMD EPYC, Intel Xeon)."]}